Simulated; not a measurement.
{"formula": "Ba2Mg(BO3)2", "space_group": "R-3m", "property": "spin–orbit splittings at the band edges", "method": {"name": "r²SCAN with spin–orbit coupling", "program": "dft", "known_error": "In our tests on 11 semiconductors with no atom heavier than tellurium, r²SCAN's split-off energies were typically 5% under the measured ones (in Carrier and Wei, arXiv:cond-mat/0403409), while its gaps are usually too narrow, and its spin splittings have had only one test against measurement (Sakano et al., arXiv:1205.3005)."}, "notes": ["The bands, and so the gap, were made self-consistent with spin–orbit coupling, with no atom moved.", "The crystal has an inversion, which with time reversal keeps every level twofold, so no band's spins are split.", "Coordinates of k are in the reciprocal axes of the conventional cell.", "The remaining notes are on the crystal's structure and ground state.", "The gap in r²SCAN is typically 20 to 30% too narrow, by our tests."], "values": {"r²SCAN_gap_without_the_coupling_eV": 5.59, "r²SCAN_gap_with_the_coupling_eV": 5.6, "valence_top_at": "Γ", "conduction_bottom_at": "near k = (0.16, 0, 0.01)", "valence_spin_splitting_meV": 0, "valence_spin_splitting_coefficient_α_eV_Å": 0, "conduction_spin_splitting_meV": 0, "conduction_spin_splitting_coefficient_α_eV_Å": 0}, "structure": {"cell": {"a": 5.352, "c": 16.565}, "sites": [["Ba", "6c", 0, 0, 0.2238], ["Mg", "3a", 0, 0, 0], ["B", "6c", 0, 0, 0.4101], ["O", "18h", 0.1495, 0.8505, 0.5908]], "relaxed_in": "r²SCAN", "starting_structure": "a calculated one from the Open Quantum Materials Database"}, "ground_state": {"method": "r²SCAN", "program": "dft", "energy_above_hull_meV_per_atom": 0, "magnetic_order": "none"}, "notes_on_the_results": {"notes": ["Without the coupling, neither edge is a threefold level that lies clear of the other bands, so no split-off energy is given.", "The remaining notes are on the crystal's structure and ground state.", "The crystal's relaxation began in space group C2/m with 11 atoms in the primitive cell, and ended within 0.03 Å of the higher symmetry of space group R-3m."]}, "run_times": {"this_property": ["r²SCAN+SOC single point with band energies (11 atoms, 72 k-points, with a search for the band edges over many further k-points): 17 s on 16 vCPUs (AMD EPYC)."]}}